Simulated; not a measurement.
{"formula": "CaGe2O5", "space_group": "Pbam", "property": "point defect", "of": {"defect": "Cl on O's site", "site": ["O", "4g", 0.1573, 0.0552, 0]}, "method": {"name": "r²SCAN supercell at one k-point, searched from several starting structures in PBEsol, relaxed in VASP, given its energies by single points in our DFT code, corrected for its size, and set against HSE06's band edges", "program": "VASP 6.6.1 for the supercells' structures, with our DFT code for their energies, our DFT code for the band edges and the permittivity, and pydefect 0.10.1 for the correction", "known_error": "Twenty donors' levels were 0.15 eV from measured ones on average, but the seven deeper than 0.1 eV were 0.4 off and the worst 1.4; formation energies were 0.5 eV off for Schottky and Frenkel pairs, nearly all in halides, and a like calculation of neutral oxygen vacancies was 0.8 eV off. All those tests but the oxygen vacancies' had VASP's energies for the supercells, and not our DFT code's. The cells weren't relaxed again in our DFT code, which would usually change the energies only slightly."}, "notes": ["The remaining notes are on the crystal's structure and ground state.", "The measured crystal that matches it was made under high pressure, and may be only metastable at normal pressure.", "The gap in r²SCAN is typically 20 to 30% too narrow, by our tests."], "caution": "Some of these results are doubtful; see the notes after them.", "structure": {"cell": {"a": 7.314, "b": 8.294, "c": 5.722}, "sites": [["Ca", "4g", 0.1352, 0.3337, 0], ["Ge", "4e", 0, 0, 0.2466], ["Ge", "4h", 0.1086, 0.6458, 0.5], ["O", "4f", 0, 0.5, 0.2918], ["O", "4g", 0.1573, 0.0552, 0], ["O", "4h", 0.1567, 0.0719, 0.5], ["O", "8i", 0.1057, 0.7926, 0.2602]], "relaxed_in": "r²SCAN", "starting_structure": "a measured one from the Crystallography Open Database"}, "values": {"host_band_gap_eV": 4.88, "stable_charges": [1, 0], "further_charges_may_be_stable": true, "transition_levels": [{"charges": "+1/0", "above_valence_band_eV": null, "below_conduction_band_eV": null}], "formation_energy_with_fermi_level_at_valence_band_top_eV": {"+1": -0.49, "0": null, "-1": 9.84}, "formation_energy_with_fermi_level_in_mid_gap_eV": 1.95, "growth_for_these_energies": {"favours_the_defect": "most", "chemical_potentials_from_elements_at_0_K_eV": {"Cl": -1.79, "O": -2.73}, "in_equilibrium_with": ["elemental Ge", "solid CaCl₂ from the Materials Project", "solid GeO₂ from the Materials Project"]}, "unpaired_electrons": {"+1": 0, "0": 1}}, "ground_state": {"method": "r²SCAN", "program": "our DFT code", "energy_above_hull_meV_per_atom": 0, "magnetic_order": "none"}, "notes_on_the_results": {"notes": ["Charges from +1 to −1 were calculated, in a supercell of 128 atoms whose images lie 11.4 Å apart. There, at one mean-value k-point, away from Γ, VASP relaxed eleven defect structures with PBEsol, and then, with r²SCAN, the best at each charge that the defect held. A relaxation stops, often at its first step in the second functional, once it is predicted to gain under 4 meV more in the first or 8 meV in the second, and that gain is counted. One that runs out of steps may have up to 50 meV left. The size correction (after Kumagai and Oba) uses a static permittivity of 9.2 to 10.8 by axis. Of three sites it is on the one that is lowest at a charge of +1, by 0.20 and 0.75 eV in PBEsol. Its other charges were started only there, and on another site its levels may differ. Of the four sites that O has, only three were calculated.", "Aligned by the mean electrostatic potential, HSE06's valence-band top lies 0.79 eV below r²SCAN's, and its conduction-band bottom 0.33 eV above r²SCAN's, whose gap is 3.76 eV with the supercell's settings. Unless it is said below, a deep level stays put while those edges move, so its depth changes by that edge's shift.", "The formation energies and levels are from single points in our DFT code with r²SCAN, at the same k-point, on the structures that VASP relaxed: the perfect cell's and the defect's at charges of +1 and −1, and also as the trapped electron distorts it. The elements' energies are our DFT code's too, as the chemical potentials are. The structures, the spins and the orbitals that decide which states count are VASP's. So are r²SCAN's own gap and band edges above.", "It isn't known whether the defect can turn negative.", "At a charge of +1, it has 2 Ge at 2.33 Å, 3 Ca at 2.50 to 3.21 Å and 5 O at 2.71 to 2.80 Å, where O had 2 Ge at 1.88 Å, 2 Ca at 2.32 to 2.38 Å and 1 O at 2.48 Å, and lies 0.4 Å off the site. At a charge of 0 the defect has the localised electron. 36% of its orbital is on one Ge, with 25% in all on three O and 7% on one Cl nearby. The Ge's 5 bonds to O, of 1.85 to 1.93 Å, lengthen by between 0.06 and 0.13 Å, and its bond to Cl, of 2.33 Å, lengthens by 0.09 Å.", "At a charge of −1 it or the atoms near it can rearrange, but the best such structure that was found misses being stable by 0.66 eV where it comes nearest: it has 2 Ge at 2.31 to 2.44 Å, 3 Ca at 2.50 to 3.28 Å and 2 O at 2.73 to 2.79 Å, where O had 2 Ge at 1.88 Å and 2 Ca at 2.32 to 2.38 Å, and lies 0.3 Å off the site, and one O atom has moved 0.9 Å away from the defect's site.", "At a charge of −1 the extra electrons spread widely from each of the search's usual starting structures that settled in PBEsol, whose conduction band lies too low. So four distorted starting structures were relaxed again at a k-point where that band lies 0.62 eV higher. The lowest structure that kept those electrons localised was relaxed in r²SCAN at the usual k-point, and kept them there too.", "These further numbers aren't settled. The distortion that traps the electron costs 1.13 eV, so that its light would peak at 3.67 eV.", "At a charge of 0 the electron is loosely trapped. In our tests such ones came out up to 1.1 eV deeper than in HSE06, so that charge's energy and levels aren't settled.", "These numbers aren't settled, and are only for information. With the Fermi level at the valence-band top, the formation energy came out at 4.30 eV at a charge of 0. A localised carrier's energy is from an orbital of the distorted cell without it, and moves with its band edge from r²SCAN to HSE06. Counted from the valence-band top, the runs put the level (+1/0) at 4.79 eV.", "Cl₂ and O₂ are taken as no richer than at 1000 K and 1 bar, and all else is at 0 K. With the Fermi level less than 0.49 eV above the valence-band top its energy is below zero, so it would form until it had pushed the Fermi level back.", "Only the nearest neighbours are listed, so longer bonds may be left out. HSE06 often makes so wide a gap too narrow, by a few tenths of an eV or, in the widest, by over 2 eV, so levels may lie further from one edge or both than is given, and one just inside the true gap may be missed. The edges' error also passes into the formation energies of charged states, and of those with a shallow or localised carrier."]}, "run_times": {"this_property": ["Our DFT code, r²SCAN single point, 5 runs: from 15 s (32 atoms, 24 k-points) to 55 s (128 atoms, 1 k-point, charged cell) on 4 vCPUs, summing to 3.4 min.", "Our DFT code, HSE06 single point with band energies (32 atoms, 16 k-points, bands at 1 k-point): 75 s on 16 vCPUs (AMD EPYC).", "Our DFT code, r²SCAN single point with band energies, 2 runs (32 atoms, 60 k-points): 20 s (bands at 4 k-points) and 68 s (bands at 14 k-points) on 4 vCPUs.", "Our DFT code, r²SCAN DFPT Γ-point phonons, permittivity and Born charges with their ground state (32 atoms, 24 k-points, further k-points of its own for the field's response): 90 s on 16 vCPUs (AMD EPYC).", "pydefect, finite-size charge corrections, 15 runs: 2 to 5 s each on 4 vCPUs, summing to 37 s.", "Its runs, timed or not, include those on the perfect crystal, and any on an element, but not those behind its hull of competing phases."]}}